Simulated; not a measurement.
{"formula": "Cu2HgSiTe2Se2", "space_group": "C2", "property": "point defect", "of": {"defect": "Se vacancy"}, "method": {"name": "HSE06 supercell at one k-point, with the atoms held where r²SCAN+rVV10 left them after a search in PBEsol, and corrected for its size", "program": "VASP 6.6.1, with our DFT code for the band gap and the permittivities, our DFT code for the step to the valence-band top, and pydefect 0.10.1 for the correction", "known_error": "Seven anion vacancies' levels were 0.5 eV from measured ones on average. Any check of this hybrid's levels against measurement, here or in the notes, used r²SCAN's step from the supercell's highest filled level to the valence-band top. None was repeated with the hybrid's own step, which is used here. That step is calculated in our DFT code, and is taken to be the same in VASP."}, "notes": ["The remaining notes are on the crystal's structure and ground state.", "r²SCAN+rVV10 puts Cu's and Ag's filled d levels too high, so such a compound's gap is typically 0.6 to 1.1 eV too narrow, and can close."], "caution": "Some of these results are doubtful; see the notes after them.", "structure": {"cell": {"a": 12.661, "b": 5.932, "c": 5.909, "beta": 116.7}, "sites": [["Cu", "4c", 0.2499, 0, 0.2774], ["Hg", "2a", 0, 0.507, 0], ["Si", "2b", 0, 0.0332, 0.5], ["Te", "4c", 0.1391, 0.7859, 0.8607], ["Se", "4c", 0.1297, 0.2366, 0.4011]], "relaxed_in": "r²SCAN+rVV10", "starting_structure": "a calculated one from the Open Quantum Materials Database"}, "values": {"host_band_gap_eV": 0.84, "stable_charges": [0, -1], "transition_levels": [{"charges": "0/-1", "above_valence_band_eV": 0.64, "below_conduction_band_eV": 0.2}]}, "ground_state": {"method": "r²SCAN+rVV10", "program": "our DFT code", "energy_above_hull_meV_per_atom": 31, "magnetic_order": "none"}, "notes_on_the_results": {"notes": ["Charges from +2 to −2 were calculated, in a supercell of 48 atoms whose images lie 11.0 Å apart. There, at one mean-value k-point, away from Γ, VASP relaxed 14 defect structures with PBEsol, and then, with r²SCAN+rVV10, the best at each charge that the defect held. A relaxation stops, often at its first step in the second functional, once it is predicted to gain under 4 meV more in the first or 8 meV in the second, and that gain is counted. One that runs out of steps may have up to 50 meV left. The size correction (after Kumagai and Oba) uses a static permittivity of 12.4 to 15.8 by axis, from our DFT code's perturbation theory with r²SCAN. That functional gives this crystal a direct gap of only 0.25 eV, so the permittivity is a rough one, from a coarse k-mesh that avoids the points of high symmetry.", "VASP then ran HSE06 on three of the defect's structures and on the perfect cell, with the atoms held. Those are the states that were stable in r²SCAN or might become so, and the hybrid hasn't tested any other charge. The valence-band top is the perfect cell's highest level, moved by HSE06's own step from its k-point to the true top, and the gap of 0.8 eV is HSE06's by our DFT code. These values leave out spin–orbit coupling, which narrows the ground state's gap by 0.06 eV. The step from the perfect cell's highest filled level to the valence-band top is 0.36 eV, by two HSE06 runs in our DFT code on r²SCAN+rVV10's structures: the perfect supercell at its one k-point, and the crystal's own cell on a k-mesh. Having only one k-point shifts that level, usually downwards through the exact exchange, and counting the step from it cancels that error.", "As the Fermi level rises through the gap, the defect's charge goes from 0 to −1. (0/−1) lies 0.64 eV above the valence-band top and 0.20 eV below the conduction-band bottom. No positive state was found to be stable in the gap.", "Counting from the valence-band top, the study from r²SCAN+rVV10's energies, in the same gap, has (0/−1) at 0.80 eV.", "At a charge of 0, one Hg atom nearby moves 2.5 Å, into the empty site, and then has 1 Si at 2.68 Å and 2 Cu at 2.73 Å. At a charge of −1, with one unpaired electron and 52% of the atoms' spin on one Si, one Hg, one Te and one Se, one Hg atom nearby moves 2.4 Å, into the empty site, and then has 2 Cu at 2.67 to 2.71 Å and 1 Si at 2.70 Å.", "At a charge of 0 and −1 it has in effect become Hg on Se's site beside a vacancy of Hg. No barrier to that change was calculated, so a plain vacancy may persist, with other levels. Only the nearest neighbours are listed, so longer bonds may be left out."]}, "run_times": {"this_property": ["Our DFT code, r²SCAN single point, 2 runs (8 atoms): 9 s (48 k-points) and 23 s (200 k-points) on 4 vCPUs (AMD EPYC).", "Our DFT code, r²SCAN single point with band energies (8 atoms, 135 k-points, bands at 172 k-points): 20 s on 16 vCPUs (AMD EPYC).", "Our DFT code, r²SCAN single point with band energies (8 atoms, 135 k-points, bands at 5 k-points): 14 s on 4 vCPUs (AMD EPYC).", "Our DFT code, HSE06 single point with band energies, 2 runs (8 atoms, 75 k-points): 95 s (bands at 1 k-point) and 2.4 min (bands at 5 k-points) on 16 vCPUs (AMD EPYC).", "Our DFT code, HSE06 single point (8 atoms, 75 k-points): 59 s on 16 vCPUs (AMD EPYC).", "Our DFT code, r²SCAN single point with band energies (8 atoms, 5×5×5 k-mesh, bands at 4 k-points): 13 s on 4 vCPUs (AMD EPYC 9R45).", "Our DFT code, r²SCAN DFPT permittivity and Born charges with their ground state (8 atoms, 50 k-points): 7.2 min on 4 vCPUs (AMD EPYC 9R45).", "Our DFT code, r²SCAN DFPT Γ-point phonons with their ground state (8 atoms, 50 k-points): 57 min on 4 vCPUs (Intel Xeon 6975P-C).", "pydefect, finite-size charge corrections, 16 runs: 2 to 3 s each on 4 vCPUs (AMD EPYC), summing to 42 s.", "Our DFT code, HSE06 single point of the perfect supercell for the step to the valence-band top (48 atoms, 1 k-point): 14 s on 16 vCPUs (Intel Xeon).", "Our DFT code, HSE06 single point with band edges for the step to the valence-band top (8 atoms, 125 k-points): 18 s on 16 vCPUs (Intel Xeon).", "Its runs, timed or not, include those on the perfect crystal, and the semilocal search for the defect's structures."]}}